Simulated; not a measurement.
{"formula": "NbRh6Zn5", "space_group": "Cmmm", "property": "orbital make-up of the electronic states", "method": {"name": "r²SCAN, with Löwdin's projections of the states", "program": "our DFT code", "known_error": "In our tests on 61 crystals, our DFT code and VASP agreed within 0.05 eV on a centre and 1 point on a share nine times in ten, but another choice of orbitals often changes a share by 10 to 60% of itself, and typically moves a centre by 0.1 eV, or by 0.3 for an early metal's d and 0.7 for a metal's p."}, "notes": ["Our DFT code projects the states on free atoms' orbitals, made orthogonal by Löwdin's method, and our own script averages over energy, so counts and shares are approximate.", "A shell's centre is the mean energy of the middle 80% of its filled states, over all its element's atoms, and its marks are the means around their 10% and 90% points. Its count includes its share of the bonds, so a formally empty shell has one too.", "In our tests against measurement (in arXiv:1505.05245 and arXiv:2007.11150), r²SCAN put the d states of Zn and Cd 1.6 to 3.2 eV too high.", "Energies are from the Fermi level, and states are counted down to −12 eV, or −17 for Nb 4d and Zn 3d. A shell may have gaps between its marks, so its centre is a mean and needn't be a level. Weight in a distant band can pull a mark far out, and the centre too.", "Densities of states are of both spins, and are converged to about 5%, except beside narrow peaks and in dips. Those at the Fermi level are averaged over about 0.1 eV, so beside a steep edge they take in its tail.", "The rest of the states lies in shells that aren't named, such as most elements' outer s, or in no orbital, as between the atoms. Most metals' empty p shells aren't projected on, so their neighbours' counts and shares take in part of that weight."], "structure": {"cell": {"a": 4.274, "b": 12.727, "c": 6.047}, "sites": [["Nb", "2a", 0, 0, 0], ["Rh", "4l", 0, 0.5, 0.2536], ["Rh", "8n", 0, 0.1667, 0.2514], ["Zn", "2d", 0, 0, 0.5], ["Zn", "4i", 0, 0.3323, 0], ["Zn", "4j", 0, 0.3336, 0.5]], "relaxed_in": "r²SCAN", "starting_structure": "a calculated one from the Alexandria database"}, "values": {"filled_shells": {"Nb 4d": {"electrons_per_atom": 4.0, "centre_eV": -3.54, "lower_mark_eV": -5.9, "upper_mark_eV": -1.4}, "Rh 4d": {"electrons_per_atom": 8.6, "centre_eV": -2.42, "lower_mark_eV": -4.9, "upper_mark_eV": -0.8}, "Zn 3d": {"electrons_per_atom": 10.0, "centre_eV": -6.96, "lower_mark_eV": -7.3, "upper_mark_eV": -6.0}}, "states_at_the_fermi_level_per_eV_per_atom": 0.37, "mean_states_per_eV_per_atom_in_ranges_from_the_fermi_level": {"−1.5 to 0 eV": 0.95, "−0.3 to 0 eV": 0.38, "0 to 0.3 eV": 0.4, "0 to 1.5 eV": 0.37}, "shares_at_the_fermi_level_percent": {"Rh 4d": 62, "Nb 4d": 9, "Zn 3d": 2, "the rest": 27}, "states_at_the_fermi_level_per_eV_per_atom_of_its_element": {"Nb 4d": 0.41, "Rh 4d": 0.46, "Zn 3d": 0.016}}, "ground_state": {"method": "r²SCAN", "program": "our DFT code", "energy_above_hull_meV_per_atom": 0, "magnetic_order": "none"}, "notes_on_the_results": {"notes": ["Within 1.5 eV of the Fermi level the density of states, per eV and atom and averaged over about 0.1 eV, is highest (1.48) at the lower end of that range. Within 1.5 eV of the Fermi level it is lowest (0.13) at +0.50 eV."]}, "run_times": {"this_property": ["Our DFT code, r²SCAN single point with density of states (12 atoms, 486 k-points, 2,816-point k-mesh for the density of states): 45 s on 16 vCPUs (AMD EPYC)."]}}